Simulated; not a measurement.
{"formula": "Ga2Te3", "space_group": "Imm2", "property": "band gap under pressure", "method": {"name": "r²SCAN+rVV10, from cells of slightly less and more volume with the shape and atoms relaxed, at 0 K", "program": "dft", "known_error": "In our tests of r²SCAN on nine mostly stiff crystals without moments, the gap's dE/d ln V was on average 1.0 eV from the measured one and its dE/dP 7 meV per GPa, though a soft crystal's error per GPa can be many times that."}, "notes": ["The slopes leave out spin–orbit coupling, which can change them.", "The remaining notes are on the crystal's structure and ground state.", "Without spin–orbit coupling, a narrow gap in r²SCAN+rVV10 of a compound of Sb, Te, Hg or Tl can be too wide as well as too narrow."], "caution": "Some of these results are doubtful; see the notes after them.", "structure": {"cell": {"a": 4.155, "b": 12.533, "c": 6.013}, "sites": [["Ga", "4d", 0, 0.1613, 0], ["Te", "2a", 0, 0, 0.2603], ["Te", "4d", 0, 0.3439, 0.2208]], "relaxed_in": "r²SCAN+rVV10", "starting_structure": "a calculated one from the Materials Project"}, "values": {"gap_slope_with_pressure_meV_per_GPa": null, "gap_slope_with_log_volume_eV": null, "least_direct_gap_slope_with_log_volume_eV": null, "hydrostatic_bulk_modulus_GPa": 29.8}, "ground_state": {"method": "r²SCAN+rVV10", "program": "dft", "energy_above_hull_meV_per_atom": 11, "band_gap_eV": 0.52, "band_gap_with_spin_orbit_eV": 0.54, "magnetic_order": "none"}, "notes_on_the_results": {"notes": ["With 2% less and more volume (steps of 0.02 in ln V), and the shape and atoms relaxed, the pressure changes by +0.63 and −0.56 GPa, which is a bulk modulus of 29.8 GPa. Each 1% of volume changes a by 0.26%, b by 0.30% and c by 0.44%.", "The r²SCAN+rVV10 gap changes by −4 meV when squeezed and by −7 meV when stretched. Those make no single slope. The squeezed side alone gives a dE/d ln V of 0.21 eV and the stretched side −0.34, and neither counts as a result.", "The least direct gap changes by −59 meV when squeezed and by +24 meV when stretched. Those make no single slope. The squeezed side alone gives a dE/d ln V of 2.97 eV and the stretched side 1.22, and neither counts as a result.", "The remaining notes are on the crystal's structure and ground state.", "The crystal lies 11 meV per atom above another structure of this formula, one from the Materials Project in space group Cc."]}, "run_times": {"this_property": ["r²SCAN+rVV10 relaxation in a fixed cell, 8 runs (5 atoms, 243 k-points): from 7 s (1 step) to 17 s (5 steps) on 16 vCPUs (AMD EPYC), summing to 85 s.", "r²SCAN+rVV10 single point with band energies, 3 runs (5 atoms, bands at 61 k-points): from 15 s (144 k-points) to 16 s (135 k-points) on 4 vCPUs (AMD EPYC), summing to 47 s.", "Together these used 26 vCPU-minutes."]}}